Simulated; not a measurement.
{"film": "amorphous In–Zn oxide (In:Zn = 2:1)", "defect": "one added H", "method": "Plane-wave PAW DFT in VASP 6.6.1, with the potentials In_d, Ga_d_GW, Zn, O and H, at 450 eV, in a periodic amorphous cell of about 72 metal atoms, made self-consistent at the one k-point (¼, ¼, ¼). Each run begins with a rough one in PBEsol, which in a charged cell gives a BRMIX warning, as it starts from neutral atoms. Every run is a single point at a structure that r²SCAN relaxed in our DFT code, in a cell that a learned potential had quenched. A defect's structure is a minimum from a search about one site. It needn't be the lowest there, nor its charge the stable one. The cell has one defect for about 100 O, and a uniform background cancels any charge. Its O are matched to the perfect film's by the least movement, which also names any vacant site, and a distance from the defect is from the nearest of that site and its H. r²SCAN and LAK are meta-GGAs, and HSE06 is a screened hybrid. A shift is a core electron's binding energy, as XPS sees it, less its element's mean in the perfect cell. An initial-state shift has no hole, and is that of the depth of r²SCAN's 1s level, for the metals too. A shift with the hole comes from the cost in total energy of taking an electron from one atom's O 1s, In 3d, Ga 2p or Zn 2p shell and out of the cell, while the valence electrons relax, without spin, and the atoms and the other core electrons are held. That cost less the 1s level's depth is set against its mean over eight O, or two atoms of that metal, drawn at random from the perfect cell, and the difference is added to the initial-state shift. A defect's cell is aligned with the perfect one on the levels of the half of the atoms that lie furthest from the defect. The atoms described are any hydroxyl's O, the nearest metal to any H on metal and, where electrons are trapped, the nearby metal or pair of metals whose spheres gain most s electrons in r²SCAN. Beside an H, those must also match the metals that hold the electrons in our DFT code. If that leaves no O or no metal, the most changed one is added, which is that within 4 Å whose 1s level the defect moves most, up or down. In, Ga and Zn count as bonded to O within 2.65, 2.35 and 2.5 Å, and to H within 2.45, 2.2 and 2.25, and H to O within 1.3.", "film's_making": "The film is modelled by 8 cubic, periodic and stoichiometric cells of 168 atoms, with no surface and no hydrogen of their own. A learned potential cooled each from a melt, at 30 K/ps from 1,900 to 700 K, at no pressure. Most compositions were cooled more slowly, but those like this one then tend to crystallise. r²SCAN relaxed the cells to zero pressure, though a cube keeps a shear stress of about 1 GPa, and aged them: it put a vacancy (neutral, and +2) or a proton at each O, or a hydride beside each metal atom, relaxed, undid that and relaxed again, and kept any form that was over 0.04 eV lower with no O–O or metal–metal bond. A wider search can still find lower ones. A sputtered or ALD film isn't made so, and its structure may differ.", "known_errors": "An initial-state shift can have the wrong sign beside a defect: in our first 450 or so defects, r²SCAN's hole added 0.4 to 1.0 eV at a hydroxyl, and took 0.3 to 1.0 eV from a metal with trapped electrons, 0.2 ± 0.1 from a hydride's metal and 0.1 ± 0.2 from an O beside a vacancy. Beside a charged defect that was alone, with no free carriers, the shifts would be roughly 0.2 eV higher for each positive charge and lower for each negative one, which can be 100% of them, and that isn't added. The few drawn atoms leave the zero of the shifts with a hole unsure by about 0.04 eV, or 8% of a shift of 0.5 eV. In five defects' cells, a cutoff of 600 eV or four k-points moved r²SCAN's shifts by at most 0.01 eV, or 2% of their mean size. Between gases, such shifts were within about 5% of those of PySCF with all electrons, though each metal had only two or three gases. No larger cell was tried, and no second code has repeated a film.", "lab_check": "Against hydroxyls' measured O 1s shifts in eight crystalline hydroxides and oxyhydroxides, r²SCAN's were 14% (0.16 eV) off on average, mostly too small, which passes our bar of 25%. LAK's and HSE06's were 12% off. In amorphous InGaZnO₄, ZnGa₂O₄ and ZnAl₂O₄, seven separations of O 1s from a metal's line, less the same in that metal's own oxide, were 92% (0.23 eV) off in r²SCAN, which misses that bar, though the sources themselves scatter by 0.1 to 0.3 eV. The shifts of metal–metal bonds in GaSe and InSe had the right sign and were 33% too small, but are too few for a test. No shift at a vacancy or a hydride was checked.", "series": "XPS shifts: added H atoms in amorphous In–Zn oxide (In:Zn = 2:1)", "cell": {"name": "cell 3, site 115", "atoms_with_no_defect": "In48 Zn24 O96", "side_Å": 13.03, "film's_density_g/cm³": 6.48}, "charge": "−1", "hydrogen_is": "H on metal", "atoms_within_4_Å_of_the_defect_or_described_below,_by_their_numbers_in_this_cell,_xyz_in_Å": "H 168: 0.00 0.00 0.00; Zn 53: 1.24 1.06 -0.17; Zn 58: -0.19 -1.21 1.25; O 95: -2.04 -0.16 -1.56; O 75: -1.92 0.88 1.74; O 115: 0.96 2.26 1.43; O 91: 1.21 -1.56 -2.12; Zn 71: 2.33 -1.71 -0.46; O 82: 0.78 -0.52 2.79; In 3: -2.90 -0.36 0.31; O 76: 1.13 -2.60 0.79; O 80: 2.94 0.11 0.03; O 72: -1.97 -2.09 1.05; In 36: -1.22 2.64 0.97; O 150: 1.91 1.72 -1.93; In 42: -0.98 -1.56 -2.76; O 88: -1.57 2.87 -1.06; O 106: -0.21 0.16 -3.78; In 14: 1.80 0.09 -3.36; In 9: -2.71 1.61 -2.39; In 33: 1.61 1.39 3.35", "about_this_form": ["This form came from a search for H on metal, which usually isn't the lowest at this charge: in r²SCAN a hydroxyl beside a metal–metal bond is often lower."], "atoms": [{"line": "O 1s of atom 80", "is": "the most changed O within 4 Å", "neighbours_(and_how_many_O_each_metal_has)": "Zn at 1.90 Å (4 O), Zn at 1.93 Å (4 O), Zn at 1.97 Å (3 O), Zn at 1.98 Å (4 O)", "from_the_defect_Å": 2.95, "in_the_perfect_film": "Zn at 1.92 Å (4 O), Zn at 1.93 Å (4 O), Zn at 1.95 Å (4 O), Zn at 1.99 Å (4 O)", "moved_from_there_Å": 0.1, "initial-state_shift_in_r²SCAN_eV": 0.17, "of_which_the_change_from_the_perfect_film_eV": -0.25, "shift_with_the_hole_eV": {"r²SCAN": 0.42, "LAK": 0.39, "HSE06": 0.36}}, {"line": "Zn 2p of atom 53", "is": "the nearest metal to an H on metal", "neighbours": "O at 1.97, 2.00 and 2.03 Å; H at 1.64 Å; nearest metal Zn at 2.97 Å", "from_the_defect_Å": 1.64, "in_the_perfect_film": "O at 1.91, 1.93, 1.93 and 2.22 Å; nearest metal Zn at 2.91 Å", "moved_from_there_Å": 0.94, "initial-state_shift_in_r²SCAN_eV": 0.55, "of_which_the_change_from_the_perfect_film_eV": 0.02, "shift_with_the_hole_eV": {"r²SCAN": 0.37, "LAK": 0.35, "HSE06": 0.36}}], "other_atoms_within_4_Å": {"columns": "the atom (and its neighbours), its distance from the defect in Å, its initial-state shift in r²SCAN, and the change in that from the perfect film, in eV", "rows": ["Zn 58 (3 O and 1 H, was 4 O) 1.75 0.04 0.02", "O 95 (In3) 2.58 -0.39 -0.13", "O 75 (In3) 2.74 -0.35 0.04", "O 115 (In3Zn) 2.84 0.62 -0.14", "O 91 (In2Zn2) 2.89 -0.15 -0.03", "Zn 71 (4 O) 2.93 -0.47 0.00", "O 82 (In2Zn2, was In2Zn) 2.94 -0.40 0.01", "In 3 (5 O) 2.94 -0.42 -0.01", "O 76 (Zn4) 2.95 -0.16 -0.14", "O 72 (InZn3) 3.06 0.03 -0.14", "In 36 (5 O) 3.07 0.01 0.11", "O 150 (InZn3, was InZn2) 3.22 0.22 0.17", "In 42 (6 O) 3.32 -0.15 0.04", "O 88 (In3) 3.44 -0.21 0.04", "O 106 (In3) 3.79 -0.24 0.04", "In 14 (5 O) 3.81 0.20 0.06", "In 9 (5 O) 3.95 -0.08 -0.04", "In 33 (5 O) 3.96 0.39 -0.06"]}, "initial-state_shifts_in_r²SCAN_of_the_cell's_96_O": {"mean_change_from_the_perfect_film_of_the_11_within_4_Å_eV": -0.05, "greatest_eV": {"here": 0.8, "at_the_same_sites_in_the_perfect_film": 0.76}, "number_over_+0.8_eV": {"here": 0, "at_the_same_sites_in_the_perfect_film": 0}}, "rough_addition_to_the_shifts_beside_the_defect_if_it_were_alone,_with_no_background_or_free_carriers,_as_a_point_charge_in_the_film's_calculated_static_permittivity_eV": -0.18, "mean_seconds_for_one_hole_on_16_vCPUs,_with_the_last_two_starting_from_r²SCAN's_orbitals": {"the start in PBEsol": 256, "r²SCAN": 478, "LAK": 538, "HSE06": 2366}, "run_times": ["r²SCAN ground state, with core levels and field gradients, in VASP, 2 runs (168 to 169 atoms): 652 to 779 s each on 16 vCPUs (AMD EPYC, Intel Xeon).", "single points with a core hole in r²SCAN, then LAK, then HSE06, in VASP, 2 runs (169 atoms): 3,433 to 3,845 s each on 16 vCPUs (AMD EPYC).", "LAK ground state, with core levels and field gradients, in VASP (169 atoms): 1,260 s on 16 vCPUs (Intel Xeon).", "HSE06 ground state, with core levels and field gradients, in VASP (169 atoms): 3,644 s on 16 vCPUs (AMD EPYC)."]}